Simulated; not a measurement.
{"formula": "K3NaCe2S6", "space_group": "C2/m", "property": "electric field gradients and quadrupole couplings", "method": {"name": "r²SCAN+rVV10", "program": "dft", "known_error": "In our tests on 74 crystals, 83 quadrupole couplings of various elements lay typically 10% from the measured ones, and within 25% four times in five, though small ones can be far off."}, "notes": ["The gradients are for atoms at rest. Vzz is the tensor's principal value of largest size. A coupling is the size of eQVzz/h, for the isotope's tabulated quadrupole moment Q (Stone, IAEA, INDC(NDS)-0833, 2021). A site's number counts its element's sites in the structure's order.", "Spin–orbit coupling is left out, which can move the gradients at and beside Ce. In our tests it moved some heavy elements' by next to nothing, and Bi's in Bi₂Se₃ by over half.", "The remaining notes are on the crystal's structure and ground state.", "r²SCAN leaves the 4f electron of trivalent Ce at the Fermi level, which can make an insulator a metal. A partly filled 4f shell has several states in r²SCAN, and a calculation can end in one that is up to 0.1 eV per atom above the lowest.", "The gap in r²SCAN+rVV10 is typically 20 to 30% too narrow, by our tests."], "caution": "Some of these results are doubtful; see the notes after them.", "structure": {"cell": {"a": 7.139, "b": 12.357, "c": 7.584, "beta": 108.17}, "sites": [["K", "2a", 0, 0, 0], ["K", "4g", 0, 0.3424, 0], ["Na", "2d", 0, 0.5, 0.5], ["Ce", "4h", 0, 0.1674, 0.5], ["S", "4i", 0.2131, 0, 0.7033], ["S", "8j", 0.2476, 0.3216, 0.7073]], "relaxed_in": "r²SCAN+rVV10", "starting_structure": "a calculated one from the Alexandria database"}, "values": {"sites": {"K1": {"Vzz_1e21_V_per_m2": -2.29, "asymmetry": 0.13, "isotope": "39K", "quadrupole_coupling_size_MHz": 3.35, "highest_NQR_line_MHz": 1.68}, "K2": {"Vzz_1e21_V_per_m2": -1.86, "asymmetry": 0.16, "isotope": "39K", "quadrupole_coupling_size_MHz": 2.71, "highest_NQR_line_MHz": 1.36}, "Na": {"Vzz_1e21_V_per_m2": 0.39, "asymmetry": 0.24, "Vzz_axis": "at 64° to its shortest bond (to S)", "isotope": "23Na", "quadrupole_coupling_size_MHz": 0.986, "highest_NQR_line_MHz": 0.498}, "Ce": {"Vzz_1e21_V_per_m2": 4.87, "asymmetry": 0.11}, "S1": {"Vzz_1e21_V_per_m2": -0.43, "asymmetry": 0.5, "isotope": "33S", "quadrupole_coupling_size_MHz": 0.717, "highest_NQR_line_MHz": 0.373}, "S2": {"Vzz_1e21_V_per_m2": 0.33, "asymmetry": 0.87, "isotope": "33S", "quadrupole_coupling_size_MHz": 0.558, "highest_NQR_line_MHz": 0.312}}}, "ground_state": {"method": "r²SCAN+rVV10", "program": "dft", "energy_above_hull_meV_per_atom": 0, "magnetic_order": "none"}, "notes_on_the_results": {"notes": ["Where the asymmetry is near 1, Vzz's sign and axis say little.", "The remaining notes are on the crystal's structure and ground state.", "Its Ce comes out tetravalent, with no moment, which is doubtful in a compound without N, O, F or Cl: in our tests Ce was trivalent in all 30 such compounds that had a gap and a measured structure, though most of their formulas ask for that. So the real crystal, if it exists, may have moments on Ce, and then a narrower gap or none, whatever the method's usual error."]}, "run_times": {"this_property": ["r²SCAN+rVV10 single point with electric field gradients (12 atoms, 135 k-points): 24 s on 16 vCPUs (Intel Xeon)."]}}